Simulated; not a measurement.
{"formula": "CaMn2O6", "space_group": "C2/m", "property": "band gap", "method": {"name": "HSE06, without phonons or spin–orbit coupling", "program": "dft", "known_error": "In our tests on 44 magnetic insulators of 3d metals, HSE06 missed the measured gap, mostly an edge of absorption, by 0.7 eV on average, and was usually too wide."}, "notes": ["Whether the gap is direct is judged in the zone of the magnetic cell, which is twice as large as the crystal's primitive cell and folds its bands.", "HSE06 can hold up moments and open a false gap in a compound that is really a metal, as many with one d electron or a mixed valence are.", "The remaining notes are on the crystal's structure and ground state.", "r²SCAN+U can choose the wrong magnetic order, or give one to a crystal that really has none."], "caution": "The crystal's structure or ground state is in some doubt; see the notes after the results.", "values": {"band_gap_eV": 1.76, "gap_type": "indirect", "least_direct_gap_eV": 1.88, "sizes_of_the_largest_moments_within_atomic_spheres_μB": {"Mn": 2.47, "O": 0.43}}, "structure": {"cell": {"a": 4.717, "b": 8.885, "c": 5.057, "beta": 90.49}, "sites": [["Ca", "2a", 0, 0, 0], ["Mn", "4h", 0, 0.3445, 0.5], ["O", "4i", 0.387, 0, 0.7169], ["O", "8j", 0.1573, 0.1782, 0.315]], "relaxed_in": "r²SCAN+U (U = 1.7 eV on Mn)", "starting_structure": "a calculated one from the Open Quantum Materials Database"}, "ground_state": {"method": "r²SCAN+U", "program": "dft", "energy_above_hull_meV_per_atom": 176, "band_gap_eV": 0.56, "magnetic_order": "antiferromagnetic", "kind_of_order_is_decided_in_this_method": false}, "notes_on_the_results": {"notes": ["The remaining notes are on the crystal's structure and ground state.", "The crystal's relaxation began in space group P-31m with 9 atoms in the primitive cell, and didn't keep that symmetry.", "The magnetic order is undecided, since the states that were compared may fill their orbitals differently.", "Against the structure on which the magnetic orders were first compared, the lowest one's relaxation strains the crystal by up to 4.7% and shifts atoms by up to 0.19 Å."]}, "run_times": {"this_property": ["HSE06 single point with band energies (18 atoms, 32 k-points, bands at 3 k-points, spin-polarised): 51 s on 16 vCPUs (AMD EPYC)."]}}